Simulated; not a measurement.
{"formula": "Ba2AgP", "space_group": "R3m", "property": "electric field gradients and quadrupole couplings", "method": {"name": "r²SCAN+rVV10", "program": "dft", "known_error": "In our tests on 74 crystals, 83 quadrupole couplings of various elements lay typically 10% from the measured ones, and within 25% four times in five, though small ones can be far off."}, "notes": ["The gradients are for atoms at rest. Vzz is the tensor's principal value of largest size. A coupling is the size of eQVzz/h, for the isotope's tabulated quadrupole moment Q (Stone, IAEA, INDC(NDS)-0833, 2021). A site's number counts its element's sites in the structure's order."], "caution": "The crystal's structure or ground state is in some doubt; see the notes after the results.", "values": {"sites": {"Ba1": {"Vzz_1e21_V_per_m2": 3.75, "asymmetry": 0.0, "Vzz_axis": "along c", "isotope": "137Ba", "quadrupole_coupling_size_MHz": 21.4, "highest_NQR_line_MHz": 10.7}, "Ba2": {"Vzz_1e21_V_per_m2": 2.68, "asymmetry": 0.0, "Vzz_axis": "along c", "isotope": "137Ba", "quadrupole_coupling_size_MHz": 15.3, "highest_NQR_line_MHz": 7.65}, "Ag": {"Vzz_1e21_V_per_m2": -0.8, "asymmetry": 0.0}, "P": {"Vzz_1e21_V_per_m2": 1.43, "asymmetry": 0.0}}}, "structure": {"cell": {"a": 4.633, "c": 24.242}, "sites": [["Ba", "3a", 0, 0, 0], ["Ba", "3a", 0, 0, 0.1932], ["Ag", "3a", 0, 0, 0.4318], ["P", "3a", 0, 0, 0.5958]], "relaxed_in": "r²SCAN+rVV10", "starting_structure": "a calculated one from the Alexandria database"}, "ground_state": {"method": "r²SCAN+rVV10", "program": "dft", "energy_above_hull_meV_per_atom": 136, "magnetic_order": "none"}, "notes_on_the_results": {"notes": ["The remaining notes are on the crystal's structure and ground state.", "At its size, the gap in r²SCAN+rVV10 is typically 20 to 40% too narrow, by our tests, and can be under half the real one."]}, "run_times": {"this_property": ["r²SCAN+rVV10 single point with electric field gradients (4 atoms, 256 k-points): 13 s on 4 vCPUs (AMD EPYC)."]}}